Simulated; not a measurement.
{"formula": "WSe2", "space_group": "P-6m2", "property": "relaxed structure and formation energy", "method": {"name": "r²SCAN+rVV10", "program": "our DFT code", "known_error": "On layered crystals in our tests, it missed measured formation enthalpies by 0.08 eV per atom and volumes by 1.9% on average. Its competing phases and elements may have used any of our builds. Put on one zero, their energies agreed within 0.13 meV per atom in nine of ten, but about one magnetic run in fifty ended in another state."}, "notes": ["A learned potential took the relaxation's first steps, and DFT finished it. No distortion of lower symmetry was looked for, except any that an order of spins or orbitals brings, so the crystal may be unstable against one.", "The values with spin–orbit coupling rest on a further run, with no atom moved. All the others leave it out. In our tests on six compounds, our DFT code and VASP differed by 0.01 eV per atom on average in the coupling's effect on the formation energy.", "The hull is built from a list of measured and predicted phases of these elements, in the same method. Most of those were relaxed by a learned potential and then loosely by DFT, which in a few left the potential's cell as it was.", "In our tests the cohesive energies of 22 transition metals missed by 0.4 eV per atom on average, and a compound carries its elements' errors in proportion.", "The formation energy is relative to bcc W and trigonal Se.", "The list of phases keeps few compounds that are far from stable, so others may well be bound, and the lowest mixture would then be lower.", "The gap in r²SCAN+rVV10 is typically 20 to 30% too narrow, by our tests.", "With spin–orbit coupling a gap in r²SCAN+rVV10 is usually too narrow, so it needn't be nearer the real one than the gap without."], "caution": "Some of these results are doubtful; see the notes after them.", "structure": {"cell": {"a": 3.297, "c": 7.185}, "sites": [["W", "1a", 0, 0, 0], ["Se", "2h", "1/3", "2/3", 0.2319]], "relaxed_in": "r²SCAN+rVV10", "before_relaxation": {"source": "a calculated one from the Alexandria database", "space_group": "P-6m2", "cell": {"a": 3.322, "c": 7.677}, "sites": [["W", "1a", 0, 0, 0], ["Se", "2h", "1/3", "2/3", 0.2191]]}}, "values": {"formation_energy_eV_per_atom": -0.587, "energy_above_hull_meV_per_atom": 27, "cohesive_energy_eV_per_atom": 5.19, "band_gap_eV": 1.46, "gap_is_direct": false, "least_direct_gap_eV": 1.68, "density_g_per_cm3": 8.39, "volume_Å3_per_atom": 22.55, "magnetic_order": "none", "formation_energy_with_spin_orbit_eV_per_atom": -0.562, "band_gap_with_spin_orbit_eV": 1.16, "least_direct_gap_with_spin_orbit_eV": 1.36, "dimensions_of_bonding": 2, "is_polar": false, "nearest_neighbours_Å": {"W–Se": 2.53}, "neighbours": {"W": "6 Se at 2.53 Å and 6 W at 3.30 Å [WSe₆ trigonal prism]", "Se": "3 W at 2.53 Å"}, "lowest_mixture_of_other_formulas": [{"formula": "Se", "share_of_atoms": 0.667}, {"formula": "W", "share_of_atoms": 0.333}], "energy_above_that_mixture_meV_per_atom": -587}, "measured": ["Measured on WSe2 (P63/mmc): cohesive energy 5.13 eV per atom (heats of formation).", "Measured on WSe2 (hexagonal, P63/mmc): density 9 g/cm³.", "Measured on WSe2 (P63/mmc): density 9.2 g/cm³.", "Measured on WSe2 (P63/mmc): formation enthalpy -185.5 kJ/mol (powder, 298.15 K, fluorine combustion calorimetry).", "Measured on WSe2 (P63/mmc): formation enthalpy -185.3 kJ/mol (298 K).", "Measured on WSe2 (P-6m2): optical gap 1.74 eV (film, 1 layer, 0 K, photoluminescence of the neutral exciton).", "Measured on WSe2 (P-6m2): optical gap 1.66 eV (film, 1 layer, 300 K, micro-photoluminescence).", "Measured on WSe2 (P63/mmc): smallest direct gap 1.62 eV (300 K, piezoreflectance).", "Measured on WSe2 (P63/mmc): smallest direct gap 1.69 eV (0 K, reflectance of the A exciton).", "Measured on WSe2 (P63/mmc): volume 20.26 Å³/atom (diffraction)."], "notes_on_the_results": {"notes": ["In a separate calculation of its elastic constants at 0 K, a strain lowered the structure's energy, so it came out mechanically unstable. These values are for it undistorted.", "Through its 6 Se, W shares edges with 6 W.", "The strongest bonds, judged by their lengths, form layers, and the shortest contact between those is Se–Se at 3.85 Å.", "The crystal lies 27 meV per atom above another structure of this formula, a measured one (COD 9012193) in space group P6_3/mmc. That structure has a formation energy of −0.614 eV per atom and 20.7 Å³ per atom, and is listed with 6 atoms in its primitive cell. On its own mesh of k-points, that structure's gap is 1.1 eV in r²SCAN+rVV10.", "No moments survive from a start with parallel spins.", "The band gap is indirect, from A to a point near k = (0.18, 0.18, 0). The least direct gap lies at H. Here k is in the reciprocal axes of the conventional cell."]}, "run_times": {"relaxation_and_ground_state": ["The learned potential PET-MAD, first guess at the structure, which DFT may not use (3 atoms): 9 s on 4 vCPUs (AMD EPYC).", "Our DFT code, r²SCAN+rVV10 single point, 2 runs (3 atoms): 4 s (108 k-points) and 6 s (147 k-points, spin-polarised) on 4 vCPUs (AMD EPYC).", "Our DFT code, r²SCAN+rVV10 relaxation, 3 runs (3 atoms): from 8 s (147 k-points, 7 steps) to 10 s (726 k-points, 4 steps) on 4 vCPUs (AMD EPYC), summing to 26 s.", "Our DFT code, r²SCAN+rVV10 single point with band energies, 2 runs (3 atoms, 196 k-points): 5 s (bands at 13 k-points) and 8 s (bands at 105 k-points) on 4 vCPUs (AMD EPYC).", "Our DFT code, r²SCAN+rVV10+SOC single point with band energies, 2 runs (3 atoms, 108 k-points): 8 s (bands at 11 k-points) and 8 s (with a search for the band edges over many further k-points) on 4 vCPUs (AMD EPYC).", "Together these used 4.9 vCPU-minutes."]}}